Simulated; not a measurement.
{"material": "amorphous Si₀.₈Ti₀.₂O₂ on monolayer MoTe₂", "family": "amorphous insulators on monolayer channels", "design": {"channel": "MoTe2", "host": "Si", "guest": "Ti", "share": 0.2, "nitrogen": 0}, "what": "one periodic stack of amorphous Si₀.₈Ti₀.₂O₂ and monolayer MoTe₂, with two interfaces", "formula": "Mo12Ti10H8O104Si40Te24", "method": "A stack is periodic, with one perfect trigonal prismatic sheet of 12 formula units between the two faces of a film of the insulator. The film was melted and quenched alone by the learned potential PET-MAD, with every mass set to 25 u, and four hydrogens on each face, which extra anions balance (two H₂O in an oxide). Restraints kept it within 21 Å, the anions apart, and each hydrogen on an anion near its face. That potential, with D3's dispersion, laid the sheet on the film and set the stack's height. Then r²SCAN+rVV10 relaxed its atoms for up to about eight steps at Γ, and r²SCAN at one other k-point lined up the sheet and the film's middle by the potentials at their atoms. The insulator's edges are medians over 6 cells of the glass alone, which PET-MAD quenched and r²SCAN relaxed. They are from PBE0 with 1/ε∞ of exact exchange, in one snapshot of PET-MAD's zero-point and 300 K vibrations. The sheet is cut from the 2H crystal, as r²SCAN+rVV10 relaxes that. Its edges are the free sheet's in HSE06, each moved as spin–orbit coupling moves r²SCAN's. The code is our DFT code, but for the crystal, the spin–orbit shifts and the glass's ε∞, which are VASP's.", "check_against_measurements": {"summary": "This method failed its check, against 20 barriers for holes by photoemission on MoS₂ and WS₂ of one or more layers. A change of insulator was 1.31 eV off (root mean square), where 0.5 was allowed and predicting no change gives 1.28. The values were 1.0 eV off, and the worst, one each of TiO₂ and ZnO, 2.5 eV. Three changes of channel on silica were 0.95 eV off, against 0.57. Six conduction edges by internal photoemission were from 0.4 eV too low to 1.4 eV too high. These figures are from before hydrogen was tethered to the anions in the melt. The channel's gap, which the barrier for electrons subtracts, is unchecked, as are the density, the permittivity and the bonds.", "properties": {}}, "caveats": ["The barriers rest on the dipoles of the film's faces, which the potential and the assumed amount of hydrogen set, and the standard errors leave that out. The potential feels no long-range field, and nothing keeps a film unpolarised. So a stack's barriers are for the film's middle, between faces whose own can differ by 2 eV. An insulator that is grown on a sheet may meet it quite differently, and its screening of the sheet's gap isn't included.", "A stack has a gap if r²SCAN gives it over 0.3 eV at its one k-point. The others are averaged in, and the mean is unsound if they are the majority.", "By our own rule, a cell is partly crystallised if its cations' strongest Bragg peak is over half a perfect crystal's. Glassy ones have 0.15 to 0.4 of it, and some lie between.", "The hybrid's gaps of these glasses can miss those of real films by about 2 eV either way. Silica's is 9.9 eV against a measured 8.9 (Afanas'ev and Stesmans, 2000).", "The quick quench leaves defects in some films, such as molecules of water, or silicon with under four anions."], "against_photoemission": "This very pair wasn't compared. In the check's SiO₂ on multilayer MoTe₂, the insulator's conduction edge over the channel's valence edge is 0.28 eV below one group's measured value. This design may miss by another amount.", "this_stack": {"electron_barrier_ev": 0.901, "hole_barrier_ev": 5.483, "r2scan_gap_at_one_k_point_ev": 0.362}, "mean_of_all_stacks": {"electron_barrier_ev": 1.187, "hole_barrier_ev": 5.197, "percent_with_a_gap": 50.0}, "partly_crystallised": false, "strongest_bragg_peak_of_the_cations": 0.167, "closest_pair_across_without_hydrogen": {"atoms": "Te–O", "angstrom": 2.99}, "hydrogens_on_no_anion": 0, "oxygens_with_two_or_more_hydrogens": 0, "silicons_with_under_four_anions": 0, "quench_ps": 14.4, "structure_from_learned_potential": {"lattice_angstrom": [[12.271, 0.0, 0.0], [-6.135, 10.627, 0.0], [0.0, 0.0, 28.166]], "sites_fractional": [["Mo", 0.1642, 0.6745, 0.0607], ["Te", 0.8292, 0.3403, 0.9963], ["Te", 0.8318, 0.3416, 0.1242], ["Mo", 0.331, 0.0079, 0.0617], ["Te", 0.9975, 0.6749, 0.9969], ["Te", 0.9971, 0.6738, 0.1244], ["Mo", 0.1655, 0.1743, 0.062], ["Te", 0.8307, 0.8408, 0.9976], ["Te", 0.8298, 0.8399, 0.1256], ["Mo", 0.331, 0.5078, 0.0611], ["Te", 0.997, 0.1708, 0.9994], ["Te", 0.9976, 0.1794, 0.1233], ["Mo", 0.4985, 0.8412, 0.0617], ["Te", 0.1655, 0.5088, 0.9962], ["Te", 0.1638, 0.5078, 0.1241], ["Mo", 0.4977, 0.3408, 0.0613], ["Te", 0.1642, 0.0072, 0.9979], ["Te", 0.1632, 0.0067, 0.1255], ["Mo", 0.6644, 0.6743, 0.0612], ["Te", 0.3303, 0.34, 0.9976], ["Te", 0.3314, 0.3418, 0.1253], ["Mo", 0.8291, 0.0057, 0.0623], ["Te", 0.4978, 0.6743, 0.9976], ["Te", 0.4979, 0.6741, 0.1252], ["Mo", 0.6646, 0.174, 0.0613], ["Te", 0.3318, 0.8417, 0.9977], ["Te", 0.331, 0.8404, 0.1251], ["Mo", 0.8308, 0.5077, 0.0605], ["Te", 0.4973, 0.1736, 0.9977], ["Te", 0.4984, 0.1744, 0.1254], ["Mo", 0.9966, 0.8409, 0.0614], ["Te", 0.6636, 0.5073, 0.9971], ["Te", 0.665, 0.5077, 0.1248], ["Mo", 0.9978, 0.3441, 0.0597], ["Te", 0.6648, 0.0069, 0.9978], ["Te", 0.6642, 0.0079, 0.1259], ["O", 0.203, 0.3343, 0.5154], ["Si", 0.9756, 0.0098, 0.8273], ["Ti", 0.4373, 0.8267, 0.403], ["Si", 0.7314, 0.3109, 0.4888], ["O", 0.0407, 0.7394, 0.373], ["O", 0.0586, 0.9675, 0.3693], ["O", 0.743, 0.9257, 0.2399], ["Si", 0.6121, 0.0794, 0.3388], ["O", 0.562, 0.4754, 0.827], ["O", 0.6158, 0.2073, 0.8105], ["Ti", 0.7471, 0.9019, 0.4968], ["Si", 0.2393, 0.9763, 0.7497], ["O", 0.3551, 0.1593, 0.4813], ["O", 0.6127, 0.0674, 0.5933], ["O", 0.3754, 0.4116, 0.5821], ["O", 0.5256, 0.6898, 0.7129], ["O", 0.6638, 0.6186, 0.6599], ["Si", 0.6393, 0.8868, 0.2829], ["Si", 0.4031, 0.5502, 0.7221], ["O", 0.2512, 0.0427, 0.6301], ["Si", 0.94, 0.3754, 0.5554], ["O", 0.5899, 0.1925, 0.4872], ["Si", 0.5067, 0.1696, 0.7697], ["O", 0.0369, 0.584, 0.7693], ["O", 0.7733, 0.0691, 0.508], ["O", 0.0774, 0.3996, 0.4216], ["Ti", 0.2373, 0.2176, 0.484], ["O", 0.1761, 0.2017, 0.3567], ["Ti", 0.1785, 0.4948, 0.654], ["O", 0.7913, 0.2894, 0.539], ["O", 0.8433, 0.3449, 0.4501], ["Si", 0.5696, 0.8034, 0.5741], ["Si", 0.9937, 0.8311, 0.3961], ["Si", 0.4889, 0.4038, 0.5546], ["O", 0.5314, 0.9917, 0.3832], ["O", 0.2542, 0.4461, 0.3527], ["O", 0.0998, 0.1029, 0.7969], ["Si", 0.8905, 0.9988, 0.2572], ["O", 0.8566, 0.6815, 0.604], ["O", 0.8111, 0.4462, 0.8162], ["O", 0.5507, 0.7257, 0.6214], ["Ti", 0.0417, 0.6474, 0.7103], ["O", 0.3251, 0.5098, 0.6728], ["O", 0.0075, 0.991, 0.8816], ["Si", 0.5342, 0.2841, 0.3064], ["O", 0.9724, 0.0518, 0.7135], ["O", 0.138, 0.8928, 0.7899], ["O", 0.5208, 0.7515, 0.2689], ["O", 0.8103, 0.2903, 0.7525], ["Si", 0.9638, 0.2371, 0.8408], ["O", 0.8466, 0.262, 0.8416], ["O", 0.9073, 0.5176, 0.6847], ["O", 0.407, 0.286, 0.3211], ["O", 0.8622, 0.664, 0.4863], ["Si", 0.6514, 0.5097, 0.366], ["Si", 0.462, 0.9688, 0.5827], ["Si", 0.4721, 0.4702, 0.4472], ["O", 0.9093, 0.1173, 0.2882], ["Si", 0.2136, 0.3701, 0.7806], ["O", 0.5584, 0.1733, 0.3262], ["Ti", 0.7625, 0.0948, 0.5688], ["O", 0.5116, 0.4385, 0.3932], ["O", 0.7504, 0.0533, 0.7146], ["O", 0.3215, 0.3414, 0.4303], ["O", 0.7036, 0.8664, 0.4388], ["Si", 0.9856, 0.7988, 0.7852], ["O", 0.7145, 0.4321, 0.4927], ["O", 0.0263, 0.5422, 0.8624], ["O", 0.1194, 0.2061, 0.6247], ["Ti", 0.723, 0.1853, 0.7057], ["O", 0.7213, 0.4457, 0.6279], ["Ti", 0.6911, 0.7817, 0.3774], ["O", 0.5957, 0.9901, 0.2926], ["O", 0.6534, 0.6344, 0.347], ["O", 0.005, 0.3189, 0.336], ["O", 0.9128, 0.8753, 0.7998], ["Si", 0.7676, 0.2996, 0.8063], ["Si", 0.9601, 0.8098, 0.4961], ["O", 0.4152, 0.0315, 0.5437], ["Si", 0.241, 0.9131, 0.6476], ["O", 0.3674, 0.9184, 0.6279], ["O", 0.0345, 0.3403, 0.6669], ["Si", 0.9971, 0.4441, 0.4533], ["O", 0.8738, 0.0942, 0.6381], ["O", 0.6505, 0.4193, 0.3246], ["O", 0.0846, 0.335, 0.8089], ["Si", 0.9562, 0.5649, 0.8178], ["O", 0.9427, 0.4647, 0.5979], ["O", 0.942, 0.9129, 0.2803], ["O", 0.2349, 0.8873, 0.7053], ["Ti", 0.1424, 0.0809, 0.5995], ["O", 0.4705, 0.2777, 0.7694], ["O", 0.3184, 0.3534, 0.8107], ["Si", 0.838, 0.4262, 0.6405], ["O", 0.5792, 0.7462, 0.5213], ["O", 0.4295, 0.7849, 0.4671], ["Si", 0.276, 0.4436, 0.5539], ["Si", 0.9948, 0.8026, 0.5977], ["O", 0.3747, 0.0397, 0.7759], ["Si", 0.0666, 0.0963, 0.3894], ["O", 0.7632, 0.1557, 0.3501], ["Si", 0.7429, 0.5537, 0.4604], ["O", 0.1016, 0.7937, 0.631], ["O", 0.7528, 0.8596, 0.6781], ["O", 0.567, 0.1556, 0.7201], ["O", 0.9742, 0.0494, 0.2083], ["O", 0.1093, 0.5592, 0.353], ["Si", 0.7147, 0.571, 0.6157], ["O", 0.5134, 0.7536, 0.376], ["O", 0.0389, 0.8139, 0.5429], ["O", 0.0262, 0.4448, 0.5106], ["O", 0.8811, 0.8824, 0.5064], ["O", 0.6259, 0.5774, 0.4607], ["O", 0.4485, 0.4012, 0.4998], ["O", 0.1816, 0.4593, 0.5912], ["O", 0.7137, 0.9216, 0.5742], ["Si", 0.0048, 0.2311, 0.6289], ["O", 0.6184, 0.5285, 0.5713], ["O", 0.9006, 0.0883, 0.8266], ["Si", 0.8378, 0.0082, 0.6879], ["O", 0.0224, 0.2604, 0.8943], ["O", 0.049, 0.8623, 0.4503], ["O", 0.1719, 0.111, 0.5397], ["O", 0.7581, 0.5267, 0.4047], ["O", 0.466, 0.468, 0.7386], ["O", 0.5405, 0.2753, 0.2484], ["O", 0.1729, 0.2762, 0.7343], ["O", 0.161, 0.6213, 0.6777], ["O", 0.2028, 0.0739, 0.7243], ["O", 0.8464, 0.7894, 0.3952], ["O", 0.7227, 0.8878, 0.3289], ["Si", 0.1173, 0.6678, 0.3892], ["O", 0.9961, 0.9317, 0.6109], ["Si", 0.1099, 0.1254, 0.74], ["Si", 0.4404, 0.671, 0.4892], ["Si", 0.9006, 0.1719, 0.3396], ["O", 0.4936, 0.2734, 0.5583], ["Si", 0.6254, 0.7252, 0.6694], ["Si", 0.118, 0.4333, 0.3649], ["O", 0.4302, 0.5775, 0.4478], ["O", 0.9481, 0.2533, 0.5777], ["O", 0.9382, 0.1014, 0.3804], ["O", 0.3496, 0.5862, 0.5317], ["Si", 0.4565, 0.3943, 0.7877], ["O", 0.4642, 0.8426, 0.5665], ["O", 0.1064, 0.1225, 0.4448], ["O", 0.2898, 0.5167, 0.7616], ["O", 0.2665, 0.7665, 0.3938], ["Ti", 0.3233, 0.3412, 0.3631], ["O", 0.7818, 0.2781, 0.6517], ["O", 0.9412, 0.6877, 0.8244], ["O", 0.9684, 0.7446, 0.7316], ["Si", 0.4605, 0.1652, 0.5163], ["O", 0.0431, 0.5879, 0.4377], ["H", 0.517, 0.3293, 0.2322], ["H", 0.4674, 0.7063, 0.2953], ["H", 0.9771, 0.9293, 0.3121], ["H", 0.0553, 0.057, 0.213], ["H", 0.1117, 0.5621, 0.8571], ["H", 0.965, 0.2554, 0.9186], ["H", 0.0348, 0.0649, 0.901], ["H", 0.6434, 0.4818, 0.8241]]}, "structure_after_r2scan": {"lattice_angstrom": [[12.271, 0.0, 0.0], [-6.135, 10.627, 0.0], [0.0, 0.0, 28.166]], "sites_fractional": [["Mo", 0.1233, 0.6709, 0.0569], ["Te", 0.7838, 0.3369, 0.9916], ["Te", 0.7847, 0.3374, 0.1223], ["Mo", 0.2826, 0.9986, 0.0568], ["Te", 0.9508, 0.6697, 0.9948], ["Te", 0.951, 0.6689, 0.1192], ["Mo", 0.1237, 0.1714, 0.0582], ["Te", 0.7838, 0.8357, 0.9927], ["Te", 0.7844, 0.8346, 0.123], ["Mo", 0.2799, 0.498, 0.0575], ["Te", 0.948, 0.1678, 0.9987], ["Te", 0.9495, 0.1739, 0.1187], ["Mo", 0.451, 0.8409, 0.0575], ["Te", 0.1196, 0.5046, 0.9921], ["Te", 0.1182, 0.5046, 0.1218], ["Mo", 0.4506, 0.3404, 0.0574], ["Te", 0.1185, 0.0043, 0.9936], ["Te", 0.12, 0.0024, 0.1209], ["Mo", 0.623, 0.6695, 0.0576], ["Te", 0.2842, 0.336, 0.9927], ["Te", 0.285, 0.3369, 0.1228], ["Mo", 0.7766, 0.9947, 0.0585], ["Te", 0.4515, 0.6694, 0.9955], ["Te", 0.4515, 0.6697, 0.1198], ["Mo", 0.6243, 0.1702, 0.0573], ["Te", 0.2858, 0.8365, 0.9921], ["Te", 0.2847, 0.8364, 0.122], ["Mo", 0.7792, 0.4975, 0.057], ["Te", 0.4532, 0.1706, 0.9949], ["Te", 0.4525, 0.1696, 0.1193], ["Mo", 0.95, 0.84, 0.0573], ["Te", 0.6169, 0.5027, 0.9926], ["Te", 0.6177, 0.5022, 0.122], ["Mo", 0.9507, 0.3456, 0.0567], ["Te", 0.618, 0.0021, 0.9929], ["Te", 0.6167, 0.0025, 0.1229], ["O", 0.2147, 0.3359, 0.5165], ["Si", 0.979, 0.0044, 0.8241], ["Ti", 0.4465, 0.8301, 0.4051], ["Si", 0.7431, 0.3142, 0.4896], ["O", 0.0499, 0.7414, 0.3737], ["O", 0.0669, 0.9698, 0.3701], ["O", 0.7482, 0.9328, 0.2425], ["Si", 0.6216, 0.0831, 0.3421], ["O", 0.5682, 0.4836, 0.829], ["O", 0.6275, 0.2023, 0.8125], ["Ti", 0.76, 0.9067, 0.498], ["Si", 0.2498, 0.9771, 0.7503], ["O", 0.3679, 0.1621, 0.4807], ["O", 0.6239, 0.0708, 0.5932], ["O", 0.3879, 0.413, 0.5829], ["O", 0.5372, 0.6893, 0.7132], ["O", 0.676, 0.6192, 0.6603], ["Si", 0.647, 0.8903, 0.2856], ["Si", 0.4148, 0.5489, 0.7222], ["O", 0.2648, 0.0459, 0.6313], ["Si", 0.9508, 0.3786, 0.5564], ["O", 0.6022, 0.1948, 0.4878], ["Si", 0.5178, 0.1703, 0.7726], ["O", 0.0447, 0.5834, 0.7722], ["O", 0.7898, 0.0737, 0.5101], ["O", 0.0915, 0.4046, 0.4233], ["Ti", 0.2495, 0.2197, 0.4842], ["O", 0.186, 0.2046, 0.3584], ["Ti", 0.191, 0.495, 0.6553], ["O", 0.8024, 0.2945, 0.5402], ["O", 0.8555, 0.3476, 0.4512], ["Si", 0.5818, 0.8051, 0.5747], ["Si", 0.0027, 0.8333, 0.3966], ["Si", 0.5012, 0.4052, 0.5552], ["O", 0.5431, 0.9959, 0.3872], ["O", 0.2655, 0.4498, 0.354], ["O", 0.1084, 0.1029, 0.7971], ["Si", 0.8977, 0.0048, 0.2565], ["O", 0.8696, 0.6835, 0.6048], ["O", 0.8189, 0.4428, 0.8174], ["O", 0.5625, 0.7261, 0.6218], ["Ti", 0.0514, 0.6411, 0.7127], ["O", 0.3384, 0.5081, 0.6725], ["O", 0.9986, 0.9602, 0.8755], ["Si", 0.5439, 0.2852, 0.3073], ["O", 0.9847, 0.0562, 0.7126], ["O", 0.1444, 0.8898, 0.7888], ["O", 0.5304, 0.7531, 0.2729], ["O", 0.8209, 0.2873, 0.7544], ["Si", 0.977, 0.2343, 0.8409], ["O", 0.8614, 0.2625, 0.8438], ["O", 0.9161, 0.5108, 0.6876], ["O", 0.4171, 0.2891, 0.3222], ["O", 0.8721, 0.6657, 0.4867], ["Si", 0.6607, 0.5122, 0.366], ["Si", 0.4736, 0.9709, 0.5825], ["Si", 0.4822, 0.4721, 0.4478], ["O", 0.9193, 0.1204, 0.2904], ["Si", 0.2226, 0.3708, 0.7805], ["O", 0.5682, 0.1777, 0.3308], ["Ti", 0.7754, 0.0977, 0.5709], ["O", 0.5217, 0.4399, 0.3941], ["O", 0.7592, 0.0521, 0.7145], ["O", 0.3319, 0.3435, 0.4312], ["O", 0.7137, 0.8707, 0.4404], ["Si", 0.9919, 0.7987, 0.7814], ["O", 0.724, 0.4343, 0.4924], ["O", 0.0246, 0.5503, 0.8669], ["O", 0.1311, 0.2091, 0.624], ["Ti", 0.732, 0.1851, 0.7076], ["O", 0.7338, 0.447, 0.6293], ["Ti", 0.6994, 0.7839, 0.3791], ["O", 0.6009, 0.9913, 0.2967], ["O", 0.6618, 0.6372, 0.348], ["O", 0.0148, 0.3217, 0.3384], ["O", 0.9193, 0.8776, 0.791], ["Si", 0.7795, 0.2968, 0.8088], ["Si", 0.9709, 0.8114, 0.4964], ["O", 0.4255, 0.032, 0.5433], ["Si", 0.2542, 0.9156, 0.648], ["O", 0.3801, 0.9204, 0.628], ["O", 0.0458, 0.341, 0.6678], ["Si", 0.009, 0.4475, 0.4545], ["O", 0.8847, 0.0951, 0.6377], ["O", 0.6595, 0.4223, 0.3246], ["O", 0.0905, 0.3338, 0.806], ["Si", 0.9598, 0.5667, 0.8198], ["O", 0.954, 0.4663, 0.5997], ["O", 0.9435, 0.9135, 0.2795], ["O", 0.2516, 0.892, 0.7056], ["Ti", 0.1563, 0.0836, 0.6001], ["O", 0.4859, 0.2814, 0.7741], ["O", 0.3267, 0.3545, 0.8112], ["Si", 0.8484, 0.4242, 0.6422], ["O", 0.5916, 0.7483, 0.522], ["O", 0.4399, 0.7873, 0.4692], ["Si", 0.2883, 0.445, 0.5549], ["Si", 0.0081, 0.8044, 0.598], ["O", 0.3835, 0.0418, 0.778], ["Si", 0.0758, 0.0985, 0.3906], ["O", 0.7731, 0.1588, 0.3526], ["Si", 0.753, 0.5565, 0.4603], ["O", 0.1165, 0.7966, 0.6305], ["O", 0.7649, 0.8604, 0.678], ["O", 0.5769, 0.158, 0.7222], ["O", 0.9784, 0.059, 0.2079], ["O", 0.1202, 0.5621, 0.3544], ["Si", 0.7279, 0.5721, 0.6164], ["O", 0.5213, 0.7555, 0.3785], ["O", 0.05, 0.8145, 0.543], ["O", 0.0379, 0.4486, 0.5119], ["O", 0.8926, 0.8847, 0.5078], ["O", 0.6363, 0.5808, 0.461], ["O", 0.4611, 0.4035, 0.5003], ["O", 0.1937, 0.4608, 0.5922], ["O", 0.7251, 0.9242, 0.5756], ["Si", 0.0161, 0.2327, 0.6295], ["O", 0.6316, 0.5289, 0.5718], ["O", 0.9067, 0.0853, 0.8245], ["Si", 0.8484, 0.0094, 0.688], ["O", 0.0502, 0.2543, 0.8903], ["O", 0.06, 0.8643, 0.4508], ["O", 0.1879, 0.1134, 0.5405], ["O", 0.7675, 0.5288, 0.4047], ["O", 0.4768, 0.4668, 0.7395], ["O", 0.5486, 0.2673, 0.2504], ["O", 0.187, 0.2777, 0.7339], ["O", 0.173, 0.621, 0.6792], ["O", 0.2128, 0.074, 0.7247], ["O", 0.8555, 0.7907, 0.3973], ["O", 0.7313, 0.8924, 0.3321], ["Si", 0.1267, 0.6703, 0.3902], ["O", 0.0101, 0.9341, 0.6111], ["Si", 0.121, 0.1271, 0.7403], ["Si", 0.4521, 0.6733, 0.4903], ["Si", 0.9099, 0.1742, 0.3414], ["O", 0.5037, 0.2735, 0.5586], ["Si", 0.6373, 0.7257, 0.6698], ["Si", 0.129, 0.4363, 0.3662], ["O", 0.4399, 0.5791, 0.4489], ["O", 0.9589, 0.2567, 0.5788], ["O", 0.948, 0.1048, 0.3827], ["O", 0.3627, 0.5882, 0.5333], ["Si", 0.4662, 0.3963, 0.7898], ["O", 0.4769, 0.8448, 0.567], ["O", 0.1167, 0.1231, 0.4461], ["O", 0.3006, 0.5173, 0.7607], ["O", 0.2756, 0.7691, 0.3958], ["Ti", 0.3338, 0.3439, 0.3634], ["O", 0.791, 0.2755, 0.6527], ["O", 0.9395, 0.6873, 0.8207], ["O", 0.9819, 0.7437, 0.7281], ["Si", 0.4718, 0.1664, 0.5162], ["O", 0.0529, 0.5908, 0.4389], ["H", 0.5194, 0.3105, 0.2303], ["H", 0.4753, 0.7082, 0.299], ["H", 0.9849, 0.9341, 0.31], ["H", 0.049, 0.045, 0.2066], ["H", 0.11, 0.6108, 0.8749], ["H", 0.0013, 0.2158, 0.919], ["H", 0.0485, 0.0194, 0.8999], ["H", 0.6515, 0.4947, 0.8281]]}, "definitions": "The barrier for holes is the channel's valence edge less the insulator's, and that for electrons is the insulator's conduction edge less the channel's. By our own rule, the glass's valence edge passes over one filled level for every 20 anions, which in oxides usually puts it 0.2 to 0.7 eV under the highest, and with nitrogen can put it further. Its conduction edge passes over up to as many empty levels that are spread over fewer than ten atoms.", "run_times": ["r²SCAN and HSE06 on the channel in our DFT code, 2 runs (3 to 12 atoms): 17 to 235 s each on 16 vCPUs (AMD EPYC, Intel Xeon).", "melt, quench and vibrations of the glass with PET-MAD, 6 runs (120 atoms): 1,881 to 2,859 s each on 4 vCPUs (AMD EPYC).", "r²SCAN relaxation of the glass in our DFT code, 6 runs (120 atoms): 203 to 392 s each on 16 vCPUs (AMD EPYC).", "levels of the glass in our DFT code, once with HSE06 and twice with dielectric-dependent PBE0, 6 runs (120 atoms): 291 to 526 s each on 16 vCPUs (AMD EPYC, Intel Xeon).", "melt and quench of the film with PET-MAD, 16 runs (162 atoms): 2,437 to 8,293 s each on 4 vCPUs (AMD EPYC).", "relaxation of the sheet on the film with PET-MAD and D3, 16 runs (198 atoms): 532 to 1,060 s each on 4 vCPUs (AMD EPYC).", "r²SCAN+rVV10 relaxation of the stack in our DFT code, 16 runs (198 atoms): 106 to 205 s each on 16 vCPUs (AMD EPYC, Intel Xeon)."]}